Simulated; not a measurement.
{"formula": "Zr5Si1.5Ga1.5", "space_group": "P6_3/mcm", "property": "random alloy", "of": {"alloy": "Zr5(Si1-xGax)3", "x": 0.5}, "method": {"name": "r²SCAN on a special quasirandom cell of 64 atoms, at 0 K and without the entropy of mixing", "program": "The DFT code, and icet 4.0 for the arrangement", "known_error": "We have no test on such alloys, and in our tests on eight alloys of two metals, the mixing energy missed the measured or fitted one by 17 meV per atom on average, and by 48 in Cu–Au."}, "notes": ["The formation energy is relative to ω-Zr (lower in r²SCAN than its usual form), α-Ga and diamond Si."], "values": {"mixing_energy_meV_per_atom": -10.4, "interaction_parameter_eV_per_shared_site": -0.111, "formation_energy_eV_per_atom": -0.735, "net_spin_moment_μB_per_atom": 0.0, "density_g_per_cm3": 6.31, "volume_Å3_per_atom": 19.82, "volume_above_vegards_law_percent": -0.2}, "structure": {"cell": {"a": 8.048, "c": 5.653}, "sites": [["Zr", "4d", "1/3", "2/3", 0], ["Zr", "6g", 0.2479, 0, 0.25], [{"Si": 0.5, "Ga": 0.5}, "6g", 0.6115, 0, 0.25]], "relaxed_in": "r²SCAN", "starting_structure": "one between the relaxed Zr5Si3 and Zr5Ga3, both begun in the structure of Zr5Si3, which is a measured one from the Crystallography Open Database"}, "ground_state": {"method": "r²SCAN", "program": "dft", "energy_above_hull_meV_per_atom": 14}, "notes_on_the_results": {"notes": ["Among measured and predicted phases the hull is of Zr2Si (I4/mcm), Zr3Ga2 (P4/mbm) and ZrGa (I4_1/amd), and lies 24 meV per atom below the end members in this structure, from which the mixing energy is taken.", "The mixing energy takes the end members on the cell's own k-points, and would be −10.1 meV per atom with them on their usual meshes. In our tests on small cells of metals, the k-points left errors of up to 4 meV per atom in the mixing energy.", "The cell's spins were started in the ferromagnetic order that was found for Zr5Ga3. No other start was tried, so a lower state may exist, and a real alloy's spins may be disordered. The mixing energy is taken from each end member's own lowest state, which for Zr5Si3 has no moments.", "The structure is the supercell's average, in Zr5Si3's symmetry, and the atoms lie up to 0.06 Å from its sites. A learned potential took the relaxation's first steps, and DFT finished it."]}, "run_times": {"this_property": ["r²SCAN single point, 9 runs (16 atoms): from 9 s (175 k-points, light settings) to 72 s (175 k-points, spin-polarised, light settings) on 4 vCPUs, summing to 3.3 min.", "r²SCAN single point, 4 runs: from 18 s (16 atoms, 441 k-points) to 32 s (32 atoms, 100 k-points, spin-polarised, light settings) on 16 vCPUs, summing to 1.7 min.", "r²SCAN relaxation (16 atoms, 175 k-points, 4 steps): 18 s on 4 vCPUs (Intel Xeon 6975P-C).", "r²SCAN single point with band energies (16 atoms, 175 k-points, bands at 96 k-points): 31 s on 4 vCPUs (AMD EPYC).", "The learned potential PET-MAD, first guess at the structure, which DFT may not use (16 atoms): 14 s on 4 vCPUs (AMD EPYC).", "r²SCAN single point, 10 runs (16 atoms): from 16 s (150 k-points, light settings) to 96 s (150 k-points, spin-polarised, light settings) on 4 vCPUs, summing to 7.4 min.", "r²SCAN single point, 23 runs (spin-polarised): from 12 s (16 atoms, 150 k-points, light settings) to 5.2 min (64 atoms, 75 k-points) on 16 vCPUs, summing to 25 min.", "r²SCAN relaxation, 4 runs: from 5 s (16 atoms, 175 k-points, 5 steps) to 34 min (64 atoms, 40 k-points, spin-polarised, 4 steps) on 16 vCPUs, summing to 35 min.", "r²SCAN single point with band energies (16 atoms, 324 k-points, bands at 78 k-points, spin-polarised): 16 s on 16 vCPUs (AMD EPYC).", "The learned potential PET-OMat, relaxations of the shaken end members, with the choice of their supercell (64 atoms): 22 s on 4 vCPUs (AMD EPYC).", "icet and the learned potential PET-OMat, search for a special quasirandom structure, and its relaxation to start DFT from (64 atoms): 24 s on 4 vCPUs (AMD EPYC).", "Together these used 17 vCPU-hours.", "Its runs, timed or not, include those on its pure end members."]}}